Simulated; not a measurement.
{"formula": "Au3GaSb", "space_group": "P2_1/m", "property": "Mössbauer parameters", "of": {"nucleus": "121Sb"}, "method": {"name": "r²SCAN", "program": "dft", "known_error": "In our tests its isomer shifts missed 16 measured ones by 0.5 mm/s on average, and its quadrupole couplings missed 83 measured ones of various elements, three of them Sb's, by 10% in the median."}, "notes": ["The parameters are for atoms at rest. Velocities are for the γ ray of 37.13 keV. The coupling is eQVzz, for the ground level's tabulated quadrupole moment Q of −543 mb (Stone, IAEA, INDC(NDS)-0833, 2021).", "The isomer shift is against InSb, from the density at the nucleus by a straight line that is fitted to the measured shifts of 16 sites. In our tests that line put InSb itself at +0.47 mm/s, and not at zero. How well it ranks similar crystals hasn't been tested.", "Spin–orbit coupling is left out, which can move the gradients at and beside Au and Sb. In our tests it moved some heavy elements' by next to nothing, and Bi's in Bi₂Se₃ by over half."], "caution": "The crystal's structure or ground state is in some doubt; see the notes after the results.", "structure": {"cell": {"a": 4.068, "b": 4.406, "c": 13.236, "beta": 102.17}, "sites": [["Au", "2e", 0.0781, 0.25, 0.444], ["Au", "2e", 0.3579, 0.25, 0.9466], ["Au", "2e", 0.458, 0.25, 0.2938], ["Ga", "2e", 0.5975, 0.25, 0.597], ["Sb", "2e", 0.8473, 0.25, 0.1572]], "relaxed_in": "r²SCAN", "starting_structure": "a calculated one from the Alexandria database"}, "values": {"sites": {"Sb": {"isomer_shift_mm_per_s": -0.82, "quadrupole_coupling_mm_per_s": 5.92, "Vzz_1e21_V_per_m2": -13.5, "asymmetry": 0.59, "Vzz_axis": "along b"}}}, "ground_state": {"method": "r²SCAN", "program": "dft", "energy_above_hull_meV_per_atom": 79, "magnetic_order": "none"}, "notes_on_the_results": {"notes": ["By Löwdin's projections, Sb's valence shell holds 1.79 s and 3.50 p electrons, of which the p orbital along the axis of Vzz holds 1.23 electrons, and the two across it 1.14 each on average. These counts move charge from anions to cations, so they compare only between sites with like neighbours, and to about 0.03 electron. In our tests an imbalance of under 0.2 electron followed the gradient poorly. In a few test crystals an s electron was worth about −19 mm/s of shift, and a p electron +1.", "The remaining notes are on the crystal's structure and ground state.", "The crystal's relaxation moved far from the starting structure.", "Started from a learned potential's guess instead, DFT relaxes the crystal into another form, with space group P2_1/m and 21.14 Å³ per atom, which is 7 meV per atom lower, and which the energy above the hull doesn't count."]}, "run_times": {"this_property": ["r²SCAN single point with electric field gradients, 2 runs (10 atoms): 14 s (832 k-points) and 44 s (1,760 k-points) on 16 vCPUs.", "r²SCAN single point (10 atoms, 384 k-points): 12 s on 16 vCPUs (AMD EPYC).", "Together these used 19 vCPU-minutes."]}}